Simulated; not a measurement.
{"step": "RhO(hfac)* → Rh(hfac)* + O*", "abbreviations": {"hfac": "hexafluoroacetylacetonate, C5HO2F6"}, "face": "Rh(211)", "about": "Part of a network of reactions for the thermal atomic layer deposition of Rh on itself. The slab was cut from the crystal at rev-vdW-DF2's lattice (a = 3.811 Å), and is 8.4 Å thick, with its lowest 50% of atoms held. It has (111) terraces three atoms wide, between (100) steps. In rev-vdW-DF2's tests of this slab with Cl, CO and an adatom, a finer k-mesh than the energies' moved an energy of adsorption by up to 0.02 eV (1.3%), a wider cell (where the site was the same) by 0.006 eV (0.4%), and more held layers by 0.03 eV (1.7%), where the percentages are of those energies' mean size. The clean slab has no moment in rev-vdW-DF2, but r²SCAN+rVV10 has a magnetic state that is 2 meV an atom lower, which isn't used.", "method": "Plane-wave PAW DFT in our DFT code. rev-vdW-DF2 made the structures and vibrations, from starts that learned potentials proposed, and r²SCAN+rVV10, optB88-vdW and RPBE are single points on those structures. optB88-vdW is close kin to rev-vdW-DF2, so their agreement shows little, and RPBE has no dispersion, so it binds large fragments too weakly. A star marks what is adsorbed. Each fragment is alone in its cell on a clean face, where a film that grows is crowded and rough. Energies are electronic, with no zero-point energy unless they say so. The slab is Rh120, with its lowest 60 atoms held, in a cell of 1.78 nm² by 25 Å, with a dipole correction. Its k-mesh is 2×2 shifted for structures and 2×2 shifted for energies, which are extrapolated from a Gaussian smearing of 0.2 eV. Each energy had a search for lower electronic states. rev-vdW-DF2's also tested for a magnet, and the other methods have spin only where it found one. Wavenumbers are with the slab held still, so by the reduced mass the stretch of a bond to one of its atoms is too low, by up to about half where that atom is much the lighter. Reactants and products are each at their lowest found, and apart, from runs that aren't among those timed here. Atoms count as bonded within 1.22 times the sum of their covalent radii plus 0.1 Å, and hollows of different stacking aren't told apart.", "search": "The learned potential PET-MAD began 18 scans and 40 guesses with the bonds half made, and refined the lowest, which it also tried at 24 other places. Another learned potential climbed from 32 copies of the lowest tops. A second search began from a low pose of RhO(hfac)* that DFT had relaxed. DFT tried 6 of the lowest paths, and a lower one may exist. Moves between sites and conformers are taken to be faster than the step. One calculator jumped between all these structures, which is the likely cause of any warning on its trajectory's energy.", "known_errors": ["Against 15 barriers of small molecules on Ru, Rh, Ir and NiAl, derived from measurements (three are those of functionals that match molecular beams, one of them RPBE), the mean absolute error was 0.41 eV (46% of the mean size) in rev-vdW-DF2, 0.50 (55%) in r²SCAN+rVV10, 0.35 (39%) in optB88-vdW and 0.16 (18%) in RPBE. On average rev-vdW-DF2 put the 7 from the gas 0.56 eV (77%) too low, the 5 splittings on the surface 0.29 eV (31%) too low and the 3 recombinations 0.28 eV (22%) too high. In rev-vdW-DF2, 29 differences between them of over 0.2 eV (0.87 on average) were 58% off, and 86% had the right sign. So rev-vdW-DF2 missed our pass mark (0.2 eV and 25%, with differences under 50% off and 85% right in sign). RPBE met it. Trends between faces are barely tested. No measured case had a halogen, a precursor or a large ligand, or was on Mo or a silicide.", "In all 26 whole reactions that were checked against tabulated enthalpies (of metal halides, carbonyls and RuO₄), all four methods put the way from the gaseous precursor to the film too far uphill, by a mean 1.6 to 1.9 eV a molecule (47% to 57% of the mean size). Their spread doesn't show this error, and how it's shared among the steps is unknown.", "A random 162 steps were searched again on PET-MAD alone, about three times as hard and from another seed. In rev-vdW-DF2 its top was over 0.1 eV lower (about 14% of a typical barrier) in 24, and that much higher in 11. Only 10 of the lower ones were converged saddles that lead to the products, and those were at most 0.5 eV lower.", "As a test of the program alone, VASP made r²SCAN+rVV10 single points on the same structures for 1099 steps of smaller fragments without spin. Its barriers differed from our DFT code's by a mean 0.004 eV (0.6% of their mean size), and by at most 0.03."], "outcome": "The top is a saddle that was converged on DFT's forces, with a negative curvature along its mode. DFT relaxations from its two sides gave the structures before and after it. Those could stop at 0.05 eV/Å, so either may be a shelf and no true minimum.", "top_above_the_reactants_eV": {"rev-vdW-DF2": 0.5, "r²SCAN+rVV10": 0.59, "optB88-vdW": 0.41, "RPBE": 0.13, "range": "0.46 eV, 113% of their mean size (0.18 eV without RPBE)"}, "reaction_energy_eV": {"rev-vdW-DF2": 0.02, "r²SCAN+rVV10": 0.1, "optB88-vdW": -0.02, "RPBE": -0.36, "range": "0.46 eV, 368% of their mean size (0.12 eV without RPBE)", "signs": "differ, but only by RPBE's"}, "rates": {"about": "By transition-state theory, at kT/h over the highest in free energy of the top and the two sides, with no tunnelling, diffusion or count of equivalent paths. Where two fragments meet, a constant is per site, and is to be multiplied by both coverages. The adsorbate's atoms vibrate harmonically on a rigid slab, with imaginary modes and those under 50 cm⁻¹ raised to that, which understates the entropy of what is loosely bound.", "°C": [200, 300, 400], "forward": {"rev-vdW-DF2_zero_point_change_to_the_top_eV": -0.01, "rev-vdW-DF2_prefactor_over_the_top_at_300_°C_per_s": "3.2e+13", "log10_rate_constant_per_s": {"rev-vdW-DF2": [8.2, 9.2, 9.9], "r²SCAN+rVV10": [7.2, 8.4, 9.2], "optB88-vdW": [9.2, 10.0, 10.5], "RPBE": [12.2, 12.4, 12.6], "range": [5.0, 4.0, 3.4], "range_without_RPBE": [2.0, 1.6, 1.3]}}, "backward": {"rev-vdW-DF2_zero_point_change_to_the_top_eV": -0.03, "rev-vdW-DF2_prefactor_over_the_top_at_300_°C_per_s": "9.9e+12", "log10_rate_constant_per_s": {"rev-vdW-DF2": [8.2, 9.1, 9.7], "r²SCAN+rVV10": [8.1, 9.0, 9.6], "optB88-vdW": [8.7, 9.5, 10.0], "RPBE": [8.0, 8.9, 9.6], "range": [0.7, 0.6, 0.4], "range_without_RPBE": [0.6, 0.5, 0.4]}}}, "in_rev-vdW-DF2": {"apart": {"RhO(hfac)*": "Rh to 5 Rh; O to 2 Rh; O to 1 Rh (×2); C to 1 Rh (×3)", "Rh(hfac)*": "Rh to 5 Rh; O to 1 Rh; C to 1 Rh (×2)", "O*": "O to 2 Rh"}, "along_the_path": {"before": {"eV_against_the_top_on_the_structures_mesh": -0.45, "parting_Rh1–O2_Å": 2.02, "bonded": "Rh to 5 Rh; O to 2 Rh; C to 1 Rh (×2); O to 1 Rh"}, "top": {"eV_against_the_top_on_the_structures_mesh": 0.0, "parting_Rh1–O2_Å": 2.84, "bonded": "Rh to 5 Rh; O to 2 Rh; C to 1 Rh (×2); O to 1 Rh"}, "after": {"eV_against_the_top_on_the_structures_mesh": -0.23, "parting_Rh1–O2_Å": 3.31, "bonded": "Rh to 5 Rh; O to 3 Rh; C to 1 Rh (×2); O to 1 Rh"}}, "at_the_top": {"bonds_to_the_slab_Å": {"Rh1–Rh(s)": [2.57, 2.57, 2.62, 2.69, 2.71], "O2–Rh(s)": [1.93, 1.93], "C5–Rh(s)": [2.21], "C7–Rh(s)": [2.21], "O8–Rh(s)": [2.0]}, "own_bonds_Å": {"Rh1–O3": 2.09, "O3–C4": 1.27, "C4–C5": 1.43, "C5–C7": 1.45, "C7–O8": 1.32, "C7–C9": 1.54, "C9–F10": 1.35, "C9–F11": 1.36, "C9–F12": 1.36, "C4–C13": 1.55, "C13–F14": 1.36, "C13–F15": 1.35, "C13–F16": 1.36}, "bader_charge_e": -1.34, "bader_charges_e": {"Rh1": 0.29, "O2": -0.73, "O3": -1.07, "C4": 0.84, "C5": -0.09, "C7": 0.63, "O8": -0.98, "C9": 1.75, "F10": -0.64, "F11": -0.64, "F12": -0.61, "C13": 1.74, "F14": -0.61, "F15": -0.64, "F16": -0.64}, "work_function_eV": {"clean": 5.14, "with_it": 5.55}, "d_band_centre_of_the_bonded_atoms_when_clean_eV": -1.72, "largest_move_of_a_slab_atom_Å": 0.14, "wavenumbers_cm-1": "169i 28 36 43 46 54 60 77 111 112 117 153 179 200 218 231 281 295 330 359 384 386 416 442 485 506 517 542 558 620 641 671 709 771 823 868 998 1061 1068 1078 1109 1112 1170 1210 1284 1418 1437 3071", "structure_Å": "Rh1 0.00 0.00 0.78; O2 -2.73 -0.54 1.32; O3 1.53 -0.11 2.20; C4 2.47 -0.94 2.35; C5 3.88 -0.70 2.24; H6 4.51 -1.50 2.64; C7 4.55 0.58 2.06; O8 3.94 1.75 2.01; C9 5.98 0.66 2.63; F10 6.68 1.67 2.07; F11 6.68 -0.49 2.45; F12 5.93 0.90 3.96; C13 2.06 -2.33 2.89; F14 1.87 -2.23 4.23; F15 0.90 -2.75 2.34; F16 2.99 -3.29 2.68; Rh(s) -0.31 1.35 -1.37; Rh(s) 0.25 -1.35 -1.38; Rh(s) 2.08 0.44 -0.73; Rh(s) -1.89 -1.78 0.09; Rh(s) -2.45 0.92 0.10; Rh(s) 4.46 -0.47 0.12; Rh(s) 3.95 2.19 0.06"}}, "notes": ["Whatever has over nine atoms other than H is in a wider cell than the rest. Each energy is taken against its own cell's clean slab."], "run_times": ["a search for a fragment's poses with the learned potential PET-MAD (136 atoms): 1,131 s on 16 vCPUs (AMD EPYC).", "a search for a step's saddles with the learned potential PET-MAD, 2 runs (136 atoms): 744 to 1,478 s each on 16 vCPUs (AMD EPYC).", "rev-vdW-DF2 search for a saddle and its ends in our DFT code, with the learned potential PET-MAD choosing the steps, 2 runs (136 atoms): 4,670 to 4,802 s each on 16 vCPUs (AMD EPYC, Intel Xeon).", "rev-vdW-DF2 relaxation of a slab in our DFT code (120 atoms): 124 s on 16 vCPUs (AMD EPYC).", "rev-vdW-DF2 single point on a slab in our DFT code, with a search for lower electronic states, 3 runs (120 to 136 atoms): 351 to 960 s each on 16 vCPUs (Intel Xeon).", "r²SCAN+rVV10 single point on a slab in our DFT code, with a search for lower electronic states, 2 runs (120 to 136 atoms): 295 to 813 s each on 16 vCPUs (AMD EPYC, Intel Xeon).", "optB88-vdW single point on a slab in our DFT code, with a search for lower electronic states, 2 runs (120 to 136 atoms): 85 to 465 s each on 16 vCPUs (AMD EPYC, Intel Xeon).", "RPBE single point on a slab in our DFT code, with a search for lower electronic states, 2 runs (120 to 136 atoms): 163 to 174 s each on 16 vCPUs (Intel Xeon).", "searches for saddles and their ends with a learned potential, and not DFT (136 atoms): 21 s on one shared H100.", "rev-vdW-DF2 force constants of an adsorbate by finite differences in our DFT code, 3 runs (136 atoms): 1,729 to 4,338 s each on 16 vCPUs (AMD EPYC, Intel Xeon)."]}